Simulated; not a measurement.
{"formula": "C14H10N6", "space_group": "P-1", "property": "spin–orbit splittings at the band edges", "method": {"name": "r²SCAN with spin–orbit coupling", "program": "dft", "known_error": "In our tests on 11 semiconductors with no atom heavier than tellurium, r²SCAN's split-off energies were typically 5% under the measured ones (in Carrier and Wei, arXiv:cond-mat/0403409), while its gaps are usually too narrow, and its spin splittings have had only one test against measurement (Sakano et al., arXiv:1205.3005)."}, "notes": ["The bands, and so the gap, were made self-consistent with spin–orbit coupling, with no atom moved.", "The crystal has an inversion, which with time reversal keeps every level twofold, so no band's spins are split.", "Coordinates of k are in the reciprocal axes of the conventional cell.", "The remaining notes are on the crystal's structure and ground state.", "In a crystal of molecules, the gap in r²SCAN+rVV10 was typically 35 to 45% narrower than by G₀W₀ in our tests."], "values": {"r²SCAN_gap_without_the_coupling_eV": 3.42, "r²SCAN_gap_with_the_coupling_eV": 3.42, "valence_top_at": "near k = (−0.46, 0.29, 0.29)", "conduction_bottom_at": "near k = (0.08, −0.5, 0)", "valence_spin_splitting_meV": 0, "valence_spin_splitting_coefficient_α_eV_Å": 0, "conduction_spin_splitting_meV": 0, "conduction_spin_splitting_coefficient_α_eV_Å": 0}, "structure": {"cell": {"a": 7.92, "b": 8.294, "c": 10.046, "alpha": 94.03, "beta": 106.6, "gamma": 109.68}, "sites": [["C", "2i", 0.0304, 0.2489, 0.0576], ["C", "2i", 0.1169, 0.4032, 0.8707], ["C", "2i", 0.1367, 0.9924, 0.705], ["C", "2i", 0.1561, 0.39, 0.013], ["C", "2i", 0.162, 0.7741, 0.5295], ["C", "2i", 0.2383, 0.5419, 0.8332], ["C", "2i", 0.2501, 0.9111, 0.6456], ["C", "2i", 0.2701, 0.7021, 0.477], ["C", "2i", 0.3185, 0.5166, 0.111], ["C", "2i", 0.3947, 0.6631, 0.9394], ["C", "2i", 0.4164, 0.2947, 0.5152], ["C", "2i", 0.4442, 0.0964, 0.3411], ["C", "2i", 0.4464, 0.974, 0.7104], ["C", "2i", 0.4677, 0.7687, 0.5412], ["H", "2i", -0.0077, 0.3056, 0.7924], ["H", "2i", 0.0007, 0.9728, 0.6264], ["H", "2i", 0.0085, 0.723, 0.4814], ["H", "2i", 0.2035, 0.5942, 0.3883], ["H", "2i", 0.219, 0.1309, 0.7466], ["H", "2i", 0.2151, 0.5559, 0.7238], ["H", "2i", 0.2919, 0.0471, 0.2898], ["H", "2i", 0.356, 0.5072, 0.2221], ["H", "2i", 0.4931, 0.7744, 0.915], ["H", "2i", 0.4864, 0.9196, 0.1996], ["N", "2i", 0.0538, 0.2285, 0.1915], ["N", "2i", 0.0936, 0.9157, 0.8237], ["N", "2i", 0.1267, 0.879, 0.0332], ["N", "2i", 0.2039, 0.982, 0.9563], ["N", "2i", 0.3182, 0.34, 0.5614], ["N", "2i", 0.4355, 0.6508, 0.0759]], "relaxed_in": "r²SCAN+rVV10", "starting_structure": "a measured one from the Crystallography Open Database"}, "ground_state": {"method": "r²SCAN+rVV10", "program": "dft", "energy_above_hull_meV_per_atom": 279, "magnetic_order": "none"}, "notes_on_the_results": {"notes": ["Without the coupling, neither edge is a threefold level that lies clear of the other bands, so no split-off energy is given.", "The remaining notes are on the crystal's structure and ground state.", "Its volume ends 7% smaller than in the measured structure from which it began. The calculation leaves out thermal and zero-point expansion."]}, "run_times": {"this_property": ["r²SCAN single point, 2 runs (60 atoms): 6 s (18 k-points) and 19 s (80 k-points) on 16 vCPUs (AMD EPYC).", "r²SCAN single point with band energies, 3 runs (60 atoms, 18 k-points): from 10 s (bands at 45 k-points) to 39 s (bands at 91 k-points) on 16 vCPUs, summing to 72 s.", "r²SCAN+SOC single point with band energies (60 atoms, 18 k-points, with a search for the band edges over many further k-points): 23 s on 16 vCPUs (AMD EPYC).", "Together these used 32 vCPU-minutes."]}}